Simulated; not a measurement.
{"formula": "Ba2CaCo2O6", "space_group": "R-3m", "property": "lattice thermal conductivity", "of": {"temperature_K": 300}, "method": {"name": "harmonic phonons by finite displacements in r²SCAN+U", "program": "Our DFT code for the forces and phonopy 4.13 for the interpolation, with our own scripts for the force constants and sums", "known_error": "In our tests of r²SCAN, 11 of 136 crystals with a measured structure had an imaginary mode, and in 7 crystals whose lowest mode was at 20i to 73i cm⁻¹, VASP's lay within 9 cm⁻¹ of it."}, "notes": ["Its magnetic state has less symmetry than its space group, as has any distortion that comes with it, which can split modes, and where it makes two kinds of one named point, the softer is listed.", "The remaining notes are on the crystal's structure and ground state.", "In our tests on oxides, the gap in r²SCAN with a U missed measured ones by 0.5 eV on average, and was about as often too wide as too narrow.", "r²SCAN+U can choose the wrong magnetic order, or give one to a crystal that really has none."], "caution": "Some of these results are doubtful; see the notes after them.", "values": {"conductivity_W_per_m_K": null}, "structure": {"cell": {"a": 5.995, "c": 17.656}, "sites": [["Ba", "6c", 0, 0, 0.2106], ["Ca", "3a", 0, 0, 0], ["Co", "6c", 0, 0, 0.4187], ["O", "18h", 0.1639, 0.8361, 0.089]], "relaxed_in": "r²SCAN+U (U = 2.3 eV on Co)", "starting_structure": "a calculated one from the Alexandria database"}, "ground_state": {"method": "r²SCAN+U", "program": "our DFT code", "energy_above_hull_meV_per_atom": 82, "magnetic_order": "antiferromagnetic"}, "notes_on_the_results": {"notes": ["No conductivity was calculated, since the Boltzmann equation needs every phonon to be real.", "There are imaginary modes at 6 of the 6 wavevectors that were calculated. The lowest calculated mode is 122i cm⁻¹ at Γ. It has 100% of its kinetic energy on O, and moves the atoms mostly perpendicular to c. O moves furthest. So the crystal would distort at 0 K, unless zero-point motion prevents it. Heat can make such a structure stable, which harmonic phonons can't show."]}, "run_times": {"this_property": ["Our DFT code, r²SCAN+U single point, 92 runs (spin-polarised): from 15 s to 61 s (both of those: 22 atoms, 64 k-points) on 16 vCPUs (AMD EPYC), summing to 53 min.", "Our DFT code, PBEsol+U single point, 4 runs (22 atoms, spin-polarised): from 10 s (18 k-points, light settings) to 28 s (36 k-points) on 4 vCPUs (AMD EPYC), summing to 73 s.", "Our DFT code, PBEsol+U single point (22 atoms, 120 k-points, spin-polarised): 16 s on 16 vCPUs (AMD EPYC).", "Our DFT code, PBEsol+U search for the lowest filling of the orbitals, 2 runs (22 atoms, 8 k-points, spin-polarised, light settings): 12 to 15 s each on 4 vCPUs (AMD EPYC).", "Our DFT code, PBEsol+U relaxation (22 atoms, 36 k-points, spin-polarised, 6 steps): 24 s on 16 vCPUs (AMD EPYC).", "Our DFT code, PBEsol+U single point with band energies, 2 runs (22 atoms, 120 k-points, spin-polarised): 28 s (bands at 55 k-points) and 44 s (bands at 86 k-points) on 16 vCPUs (AMD EPYC).", "Our DFT code, PBEsol+U DFPT permittivity and Born charges with their ground state (22 atoms, 60 k-points, further k-points of its own for the field's response, spin-polarised): 53 s on 16 vCPUs (AMD EPYC).", "phonopy, phonon spectrum and thermal properties from given force constants (11 atoms): 14 s on 4 vCPUs (Intel Xeon).", "phonopy, phonon density of states from given force constants (11 atoms): 3 s on 4 vCPUs (AMD EPYC).", "Together these used 15 vCPU-hours."]}}